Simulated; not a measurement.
{"formula": "Mg2Cd3Se5", "space_group": "I-4m2", "property": "point defect", "of": {"defect": "Se on Cd's site", "site": ["Cd", "2a", 0, 0, 0]}, "method": {"name": "HSE06 supercell at one k-point, with the atoms held where r²SCAN+rVV10 left them after a search in PBEsol, and corrected for its size", "program": "VASP 6.6.1, with our DFT code for the band gap and the permittivities, and pydefect 0.10.1 for the correction"}, "notes": ["Charges from +4 to −2 were calculated, in a supercell of 50 atoms whose images lie 9.6 Å apart. There, at one mean-value k-point, away from Γ, VASP relaxed 24 defect structures with PBEsol, and then, with r²SCAN+rVV10, the best at each charge that the defect held. A relaxation stops, often at its first step in the second functional, once it is predicted to gain under 4 meV more in the first or 8 meV in the second, and that gain is counted. One that runs out of steps may have up to 50 meV left. The size correction (after Kumagai and Oba) uses a static permittivity of 8.2 to 8.4 by axis. Of two sites it is on the one that is lowest at a charge of +4, by 0.18 eV in PBEsol. Its other charges were started only there, and on another site its levels may differ.", "Only the nearest neighbours are listed, so longer bonds may be left out.", "The remaining notes are on the crystal's structure and ground state.", "The gap in r²SCAN+rVV10 is typically 20 to 30% too narrow, by our tests."], "caution": "Some of these results are doubtful; see the notes after them.", "structure": {"cell": {"a": 4.272, "c": 30.034}, "sites": [["Mg", "4e", 0, 0, 0.4008], ["Cd", "2a", 0, 0, 0], ["Cd", "4e", 0, 0, 0.1984], ["Se", "2c", 0, 0.5, 0.25], ["Se", "4f", 0, 0.5, 0.0518], ["Se", "4f", 0, 0.5, 0.6466]], "relaxed_in": "r²SCAN+rVV10", "starting_structure": "a calculated one, made by putting other elements into a structure from the Materials Project or the Crystallography Open Database and relaxing it with the learned potential PET-OMat"}, "values": {"host_band_gap_eV": 2.25, "stable_charges": [2, 1, 0, -2], "further_charges_may_be_stable": true, "transition_levels": [{"charges": "+2/+1", "above_valence_band_eV": 0.28, "below_conduction_band_eV": 1.97}, {"charges": "+1/0", "above_valence_band_eV": 0.61, "below_conduction_band_eV": 1.64}, {"charges": "0/-2", "above_valence_band_eV": 1.93, "below_conduction_band_eV": 0.32}]}, "ground_state": {"method": "r²SCAN+rVV10", "program": "our DFT code", "energy_above_hull_meV_per_atom": 12, "magnetic_order": "none"}, "notes_on_the_results": {"notes": ["VASP then ran HSE06 on five of the defect's structures and on the perfect cell, with the atoms held. Those are the states that were stable in r²SCAN or might become so, and the hybrid hasn't tested any other charge. The valence-band top is the perfect cell's highest level, moved by r²SCAN's step from its k-point to the true top, and the gap of 2.3 eV is HSE06's by our DFT code.", "As the Fermi level rises through the gap, the defect's charge goes from +2 to +1, then 0, then −2. (+2/+1) lies 0.28 eV above the valence-band top and 1.97 eV below the conduction-band bottom. (+1/0) lies 0.61 eV above the valence-band top and 1.64 eV below the conduction-band bottom. (0/−2) lies 1.93 eV above the valence-band top and 0.32 eV below the conduction-band bottom. It takes more than one electron at once, but there the charge −1 lies 0.06 eV higher, so near that a negative U isn't shown.", "Counting from the valence-band top, the study from r²SCAN+rVV10's energies, in the same gap, has (+2/+1) at 0.26 eV; (+1/0) at 0.64 eV; (0/−2) at 1.86 eV.", "At a charge of +2, it has 4 Se at 2.57 to 2.60 Å, where Cd had 4 Se at 2.64 Å. At a charge of +1, with one unpaired electron and 84% of the atoms' spin on two Se, it has 4 Se at 2.57 to 3.07 Å, where Cd had 4 Se at 2.64 Å, and lies 0.5 Å off the site. At a charge of 0, it has 3 Se at 2.58 to 2.61 Å, where Cd had 4 Se at 2.64 Å (of which 1 Se is now 3.47 Å away), and lies 0.9 Å off the site. At a charge of −2, it has 2 Se at 2.48 to 2.90 Å and 2 Mg at 2.67 Å, where Cd had 4 Se at 2.64 Å (of which 2 Se are now 3.70 Å away), and lies 1.7 Å off the site, and one Se atom has moved 1.1 Å away from the defect's site.", "That near the valence-band top, and at so high a charge, (+2/+1) may not lie in the gap at all, given the error of the correction for the cell's size."], "on_the_method": {"known_error": "This sort of defect wasn't checked systematically, but donors' levels deeper than 0.1 eV were 0.3 eV from measured ones on average, and anion vacancies' 0.5 eV."}}, "run_times": {"this_property": ["Our DFT code, r²SCAN single point, 2 runs (10 atoms): 13 s (49 k-points) and 19 s (144 k-points) on 4 vCPUs (AMD EPYC).", "Our DFT code, r²SCAN single point with band energies, 2 runs (10 atoms, 49 k-points): 12 s (bands at 3 k-points) and 20 s (bands at 33 k-points) on 4 vCPUs (AMD EPYC).", "Our DFT code, HSE06 single point (10 atoms, 49 k-points): 53 s on 16 vCPUs (AMD EPYC).", "Our DFT code, r²SCAN single point with band energies (10 atoms, 81 k-points, bands at 4 k-points): 10 s on 4 vCPUs (Intel Xeon 6975P-C).", "Our DFT code, r²SCAN DFPT Γ-point phonons, permittivity and Born charges with their ground state (10 atoms, 81 k-points, further k-points of its own for the field's response): 3.2 min on 4 vCPUs (Intel Xeon 6975P-C).", "pydefect, finite-size charge corrections, 27 runs: 2 to 3 s each on 4 vCPUs (AMD EPYC), summing to 62 s.", "Its runs, timed or not, include those on the perfect crystal, and the semilocal search for the defect's structures."]}}